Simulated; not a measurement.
{"formula": "Y2Al3Ge", "space_group": "Pmm2", "property": "orbital make-up of the electronic states", "method": {"name": "r²SCAN, with Löwdin's projections of the states", "program": "our DFT code", "known_error": "In our tests on 61 crystals, our DFT code and VASP agreed within 0.05 eV on a centre and 1 point on a share nine times in ten, but another choice of orbitals often changes a share by 10 to 60% of itself, and typically moves a centre by 0.1 eV, or by 0.3 for an early metal's d and 0.7 for a metal's p."}, "notes": ["Our DFT code projects the states on free atoms' orbitals, made orthogonal by Löwdin's method, and our own script averages over energy, so counts and shares are approximate.", "A shell's centre is the mean energy of the middle 80% of its filled states, over all its element's atoms, and its marks are the means around their 10% and 90% points. Its count includes its share of the bonds, so a formally empty shell has one too.", "Energies are from the Fermi level, and states are counted down to −17 eV. A shell may have gaps between its marks, so its centre is a mean and needn't be a level. Weight in a distant band can pull a mark far out, and the centre too.", "Densities of states are of both spins, and are converged to about 5%, except beside narrow peaks and in dips. Those at the Fermi level are averaged over about 0.1 eV, so beside a steep edge they take in its tail.", "The rest of the states lies in shells that aren't named, such as most elements' outer s, or in no orbital, as between the atoms. Most metals' empty p shells aren't projected on, so their neighbours' counts and shares take in part of that weight.", "The d shell of Y is wide enough to take in part of the neighbours' states, so its weight in the filled states and at the Fermi level can be too high."], "values": {"filled_shells": {"Y 4d": {"electrons_per_atom": 2.2, "centre_eV": -2.03, "lower_mark_eV": -6.3, "upper_mark_eV": -0.3}, "Al 3p": {"electrons_per_atom": 2.3, "centre_eV": -2.93, "lower_mark_eV": -7.2, "upper_mark_eV": -0.8}, "Ge 4s": {"electrons_per_atom": 1.2, "centre_eV": -9.6, "lower_mark_eV": -10.5, "upper_mark_eV": -5.2}, "Ge 4p": {"electrons_per_atom": 3.1, "centre_eV": -3.32, "lower_mark_eV": -6.3, "upper_mark_eV": -1.3}}, "states_at_the_fermi_level_per_eV_per_atom": 0.35, "mean_states_per_eV_per_atom_in_ranges_from_the_fermi_level": {"−1.5 to 0 eV": 0.48, "−0.3 to 0 eV": 0.38, "0 to 0.3 eV": 0.34, "0 to 1.5 eV": 0.37}, "shares_at_the_fermi_level_percent": {"Y 4d": 59, "Al 3p": 30, "Ge 4p": 5, "Ge 4s": 1, "the rest": 6}, "states_at_the_fermi_level_per_eV_per_atom_of_its_element": {"Y 4d": 0.62, "Al 3p": 0.21, "Ge 4s": 0.012, "Ge 4p": 0.11}}, "structure": {"cell": {"a": 4.049, "b": 4.28, "c": 7.416}, "sites": [["Y", "1a", 0, 0, 0], ["Y", "1b", 0, 0.5, 0.4901], ["Al", "1c", 0.5, 0, 0.3282], ["Al", "1c", 0.5, 0, 0.6637], ["Al", "1d", 0.5, 0.5, 0.8301], ["Ge", "1d", 0.5, 0.5, 0.1607]], "relaxed_in": "r²SCAN", "starting_structure": "a calculated one from the Alexandria database"}, "ground_state": {"method": "r²SCAN", "program": "our DFT code", "energy_above_hull_meV_per_atom": 54, "magnetic_order": "none"}, "notes_on_the_results": {"notes": ["Within 1.5 eV of the Fermi level the density of states, per eV and atom and averaged over about 0.1 eV, is highest (0.65) at +1.30 eV. Within 1.5 eV of the Fermi level it is lowest (0.16) at +0.60 eV."]}, "run_times": {"this_property": ["Our DFT code, r²SCAN single point with density of states (6 atoms, 360 k-points, 2,160-point k-mesh for the density of states): 19 s on 16 vCPUs (AMD EPYC)."]}}